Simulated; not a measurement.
{"formula": "CaCuScTe3", "space_group": "Cmcm", "property": "orbital make-up of the electronic states", "method": {"name": "r²SCAN+rVV10, with Löwdin's projections of the states", "program": "our DFT code", "known_error": "In our tests on 61 crystals, our DFT code and VASP agreed within 0.05 eV on a centre and 1 point on a share nine times in ten, but another choice of orbitals often changes a share by 10 to 60% of itself, and typically moves a centre by 0.1 eV, or by 0.3 for an early metal's d and 0.7 for a metal's p."}, "notes": ["Our DFT code projects the states on free atoms' orbitals, made orthogonal by Löwdin's method, and our own script averages over energy, so counts and shares are approximate.", "A shell's centre is the mean energy of the middle 80% of its filled states, over all its element's atoms, and its marks are the means around their 10% and 90% points. Its count includes its share of the bonds, so a formally empty shell has one too.", "Energies are from the valence-band top, and states are counted down to −12 eV, or −17 for Sc 3d, Te 5s and Te 5p. A shell may have gaps between its marks, so its centre is a mean and needn't be a level. Weight in a distant band can pull a mark far out, and the centre too.", "The shares of the highest filled and the lowest empty state are means over any states that are degenerate with them. Those within 0.3 eV can differ, since a flatter band nearby can outweigh that state.", "The rest of the states lies in shells that aren't named, such as most elements' outer s, or in no orbital, as between the atoms. Most metals' empty p shells aren't projected on, so their neighbours' counts and shares take in part of that weight.", "The empty d shell of Ca is projected on for the shares, and not for the counts.", "The d shells of Ca and Sc are wide enough to take in part of the neighbours' states, so their weight in the filled states can be too high.", "These states are calculated without spin–orbit coupling, which would split Te 5p, and could mix or swap the make-up of the band edges.", "The remaining notes are on the crystal's structure and ground state.", "r²SCAN+rVV10 puts Cu's and Ag's filled d levels too high, so such a compound's gap is typically 0.6 to 1.1 eV too narrow, and can close.", "With spin–orbit coupling a gap in r²SCAN+rVV10 is usually too narrow, so it needn't be nearer the real one than the gap without."], "values": {"filled_shells": {"Cu 3d": {"electrons_per_atom": 9.8, "centre_eV": -2.69, "lower_mark_eV": -3.8, "upper_mark_eV": -1.4}, "Sc 3d": {"electrons_per_atom": 1.7, "centre_eV": -2.76, "lower_mark_eV": null, "upper_mark_eV": -1.1}, "Te 5s": {"electrons_per_atom": 1.8, "centre_eV": -11.49, "lower_mark_eV": -12.1, "upper_mark_eV": -9.4}, "Te 5p": {"electrons_per_atom": 4.9, "centre_eV": -3.07, "lower_mark_eV": -4.9, "upper_mark_eV": -1.1}}, "shares_within_0.3_eV_of_the_valence_band_top_percent": {"Te 5p": 73, "Cu 3d": 18, "Sc 3d": 4, "Ca 3d": 3, "the rest": 2}, "shares_within_0.3_eV_of_the_conduction_band_bottom_percent": {"Sc 3d": 70, "Ca 3d": 13, "Te 5p": 7, "Cu 3d": 2, "Te 5s": 1, "the rest": 7}, "shares_of_the_highest_filled_state_percent": {"Te 5p": 80, "Cu 3d": 16, "Ca 3d": 1, "the rest": 2}, "shares_of_the_lowest_empty_state_percent": {"Sc 3d": 67, "Ca 3d": 16, "Te 5p": 4, "Cu 3d": 4, "the rest": 8}}, "structure": {"cell": {"a": 4.148, "b": 13.95, "c": 10.87}, "sites": [["Ca", "4c", 0, 0.2383, 0.25], ["Cu", "4c", 0, 0.5279, 0.25], ["Sc", "4a", 0, 0, 0], ["Te", "4c", 0, 0.9146, 0.25], ["Te", "8f", 0, 0.3597, 0.5607]], "relaxed_in": "r²SCAN+rVV10", "starting_structure": "a calculated one from the Open Quantum Materials Database"}, "ground_state": {"method": "r²SCAN+rVV10", "program": "our DFT code", "energy_above_hull_meV_per_atom": 21, "magnetic_order": "none"}, "notes_on_the_results": {"notes": ["Part of Sc 3d lies far down, among the s bands, which pull its lower mark down to −7.5 eV, so that isn't given as a value."]}, "run_times": {"this_property": ["Our DFT code, r²SCAN+rVV10 single point with density of states, 2 runs (12 atoms, 192 k-points, 980-point k-mesh for the density of states): 40 s each on 16 vCPUs (AMD EPYC).", "Of these, the runs added for the analysis of the shells (methods run: r²SCAN+rVV10) used 11 vCPU-minutes.", "Of these, the runs added for the analysis of the band edges (methods run: r²SCAN+rVV10) used 11 vCPU-minutes.", "A calculation may also rest on runs that weren't added for it."]}}